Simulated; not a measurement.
{"formula": "CaPt2Si", "space_group": "Pnma", "property": "plasma frequency and Fermi velocity", "method": {"name": "r²SCAN", "program": "The DFT code and BoltzTraP2 26.3.1", "known_error": "In our tests on 28 metals, its plasma frequencies missed the measured ones by 13% in the median and were mostly too high, most of all in the magnets Fe and FeSn, at 1.7 and 2.6 times the measured."}, "notes": ["BoltzTraP2 interpolated the bands from 325 irreducible k-points. The sums over the Fermi surface are at 300 K, without spin–orbit coupling. The plasma frequency is Drude's, unscreened. All electrons are taken to have one mean free path λ, which isn't calculated. Correlations that make electrons heavier are left out."], "values": {"plasma_frequency_eV": 3.77, "rms_fermi_velocity_1e5_m_per_s": 5.72, "resistivity_times_mean_free_path_1e-16_ohm_m2": 20.4, "lowest_plasma_frequency_eV": 3.26, "highest_plasma_frequency_eV": 4.3, "resistivity_times_mean_free_path_along_best_axis_1e-16_ohm_m2": 16.2, "resistivity_times_mean_free_path_along_worst_axis_1e-16_ohm_m2": 28.5}, "structure": {"cell": {"a": 7.37, "b": 6.885, "c": 5.514}, "sites": [["Ca", "4c", 0.0222, 0.25, 0.1258], ["Pt", "8d", 0.1697, 0.0528, 0.6042], ["Si", "4c", 0.3748, 0.25, 0.8741]], "relaxed_in": "r²SCAN", "starting_structure": "a calculated one from the Alexandria database"}, "ground_state": {"method": "r²SCAN", "program": "dft", "energy_above_hull_meV_per_atom": 50, "magnetic_order": "none"}, "notes_on_the_results": {"notes": ["The plasma frequency is 4.30 eV along b, 3.70 along c and 3.26 along a, with a root mean square of 3.77. On their own k-mesh, these sums have 0.29 states per eV and atom at the Fermi level.", "The resistivity times λ is 16.2 × 10⁻¹⁶ Ω m² along b, 19.9 along c and 28.5 along a, with a harmonic mean of 20.4.", "The remaining notes are on the crystal's structure and ground state.", "The crystal lies 50 meV per atom above another structure of this formula, one from our own calculations in space group Cmcm."]}, "run_times": {"this_property": ["r²SCAN single point with band energies, 5 runs (16 atoms, 160 k-points): from 13 s (bands at 325 k-points) to 36 s (bands at 60 k-points) on 16 vCPUs, summing to 1.9 min.", "BoltzTraP2, band interpolation and Boltzmann transport, 3 runs (16 atoms, 6 bands): from 2 s (60 irreducible k-points) to 3 s (325 irreducible k-points) on 4 vCPUs (AMD EPYC), summing to 8 s.", "Together these used 31 vCPU-minutes."]}}